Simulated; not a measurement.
{"formula": "Mg2Co2Ga", "space_group": "P4/mbm", "property": "orbital make-up of the electronic states", "method": {"name": "r²SCAN, with Löwdin's projections of the states", "program": "our DFT code", "known_error": "In our tests on 61 crystals, our DFT code and VASP agreed within 0.05 eV on a centre and 1 point on a share nine times in ten, but another choice of orbitals often changes a share by 10 to 60% of itself, and typically moves a centre by 0.1 eV, or by 0.3 for an early metal's d and 0.7 for a metal's p."}, "notes": ["Our DFT code projects the states on free atoms' orbitals, made orthogonal by Löwdin's method, and our own script averages over energy, so counts and shares are approximate.", "A shell's centre is the mean energy of the middle 80% of its filled states, over all its element's atoms, and its marks are the means around their 10% and 90% points. Its count includes its share of the bonds, so a formally empty shell has one too.", "Energies are from the Fermi level, and states are counted down to −12 eV, or −17 for Ga 4s and Ga 4p. A shell may have gaps between its marks, so its centre is a mean and needn't be a level. Weight in a distant band can pull a mark far out, and the centre too.", "Densities of states are of both spins, and are converged to about 5%, except beside narrow peaks and in dips. Those at the Fermi level are averaged over about 0.1 eV, so beside a steep edge they take in its tail.", "The rest of the states lies in shells that aren't named, such as most elements' outer s, or in no orbital, as between the atoms. Most metals' empty p shells aren't projected on, so their neighbours' counts and shares take in part of that weight.", "The remaining notes are on the crystal's structure and ground state.", "r²SCAN puts the magnetic metals Cr, Fe and Co too low in energy beside many of their compounds, so one that has been made can seem unstable, most of all where that element is among its competing phases.", "r²SCAN can give a metal moments that are too large, or that the real one lacks, and can choose the wrong order."], "structure": {"cell": {"a": 6.017, "c": 4.173}, "sites": [["Mg", "4g", 0.1702, 0.6702, 0], ["Co", "4h", 0.3698, 0.8698, 0.5], ["Ga", "2b", 0, 0, 0.5]], "relaxed_in": "r²SCAN", "starting_structure": "a calculated one from the Open Quantum Materials Database"}, "values": {"filled_shells": {"Co 3d": {"electrons_per_atom": 8.0, "centre_eV": -1.83, "lower_mark_eV": -3.3, "upper_mark_eV": -0.6}, "Ga 4s": {"electrons_per_atom": 1.5, "centre_eV": -6.67, "lower_mark_eV": -8.5, "upper_mark_eV": -2.9}, "Ga 4p": {"electrons_per_atom": 3.0, "centre_eV": -2.95, "lower_mark_eV": -5.4, "upper_mark_eV": -0.8}}, "states_at_the_fermi_level_per_eV_per_atom": 0.043, "mean_states_per_eV_per_atom_in_ranges_from_the_fermi_level": {"−1.5 to 0 eV": 1.08, "−0.3 to 0 eV": 0.26, "0 to 0.3 eV": 0.02, "0 to 1.5 eV": 0.43}, "shares_at_the_fermi_level_percent": {"Co 3d": 82, "Ga 4p": 4, "the rest": 13}, "states_at_the_fermi_level_per_eV_per_atom_of_its_element": {"Co 3d": 0.088, "Ga 4s": 0.001, "Ga 4p": 0.009}}, "ground_state": {"method": "r²SCAN", "program": "our DFT code", "energy_above_hull_meV_per_atom": 77, "magnetic_order": "antiferromagnetic"}, "notes_on_the_results": {"notes": ["Within 1.5 eV of the Fermi level the density of states, per eV and atom and averaged over about 0.1 eV, is highest (1.70) at −0.60 eV. It stays above half of that from −2.78 to −0.33 eV, which reaches beyond those 1.5 eV. Within 1.5 eV of the Fermi level it is lowest (0.019) at +0.15 eV."]}, "run_times": {"this_property": ["Our DFT code, r²SCAN single point with density of states (20 atoms, 180 k-points, 968-point k-mesh for the density of states, spin-polarised): 45 s on 16 vCPUs (AMD EPYC)."]}}